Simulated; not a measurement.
{"formula": "La6CuAl", "space_group": "I4/mmm", "property": "relaxed structure and formation energy", "method": {"name": "r²SCAN", "program": "dft", "known_error": "On alloys and other crystals with few anions or none in our tests, it missed measured formation enthalpies by 0.05 eV per atom and volumes by 1.5% on average. Its competing phases and elements may have used any of our builds. Put on one zero, their energies agreed within 0.13 meV per atom in nine of ten, but about one magnetic run in fifty ended in another state."}, "notes": ["The hull is built from a list of measured and predicted phases of these elements, in the same method. Most of those were relaxed by a learned potential and then loosely by DFT, which in a few left the potential's cell as it was.", "In our tests the cohesive energies of 22 transition metals missed by 0.4 eV per atom on average, and a compound carries its elements' errors in proportion.", "The states at the Fermi level are averaged over about 0.1 eV.", "A label such as La1 counts that element's sites, in the structure's order.", "The formation energy is relative to double hcp La, fcc Cu and fcc Al.", "Our list of phases has no other structure of this formula, so none was compared.", "r²SCAN can give a metal moments that are too large, or that the real one lacks, and can choose the wrong order."], "structure": {"cell": {"a": 5.451, "c": 17.44}, "sites": [["La", "4e", 0, 0, 0.255], ["La", "8g", 0, 0.5, 0.0998], ["Cu", "2a", 0, 0, 0], ["Al", "2b", 0, 0, 0.5]], "relaxed_in": "r²SCAN", "before_relaxation": {"source": "a calculated one from the Alexandria database", "space_group": "I4/mmm", "cell": {"a": 5.362, "c": 17.565}, "sites": [["La", "4e", 0, 0, 0.2552], ["La", "8g", 0, 0.5, 0.1013], ["Cu", "2a", 0, 0, 0], ["Al", "2b", 0, 0, 0.5]]}}, "values": {"formation_energy_eV_per_atom": -0.119, "energy_above_hull_meV_per_atom": 54, "cohesive_energy_eV_per_atom": 4.0, "band_gap_eV": 0.0, "states_at_fermi_level_per_eV_per_atom": 1.01, "unenhanced_sommerfeld_coefficient_mJ_per_K2_per_mol_of_atoms": 2.39, "density_g_per_cm3": 5.92, "volume_Å3_per_atom": 32.39, "magnetic_order": "antiferromagnetic", "kind_of_order_is_decided_in_this_method": true, "net_moment_μB_per_formula_unit": 0.0, "dimensions_of_bonding": 3, "is_polar": false, "nearest_neighbours_Å": {"La–Al": 3.23, "La–Cu": 3.23, "La–La": 3.48}, "neighbours": {"La1": "12 La (4 at 3.72, 4 at 3.84 and 4 at 3.86 Å)", "La2": "2 Cu at 3.23 Å, 2 Al at 3.23 Å and 9 La at 3.48 to 3.85 Å", "Cu": "8 La at 3.23 Å [cube]", "Al": "8 La at 3.23 Å [cube]"}, "shortest_distances_of_other_pairs_Å": {"Cu–Al": 3.85}, "lowest_mixture_of_other_formulas": [{"formula": "La3Al", "space_group": "P6_3/mmc", "share_of_atoms": 0.5, "formation_energy_eV_per_atom": -0.259, "structure_is_from": "the Materials Project"}, {"formula": "La2Cu", "space_group": "Pnma", "share_of_atoms": 0.375, "formation_energy_eV_per_atom": -0.115, "structure_is_by_analogy": true}, {"formula": "La", "share_of_atoms": 0.125}], "energy_above_that_mixture_meV_per_atom": 54}, "notes_on_the_results": {"notes": ["DFT reaches this structure both by itself and after a learned potential has taken the relaxation's first steps. No distortion of lower symmetry was looked for, except any that an order of spins or orbitals brings, so the crystal may be unstable against one."]}, "run_times": {"relaxation_and_ground_state": ["The learned potential PET-MAD, first guess at the structure, which DFT may not use (8 atoms): 10 s on 4 vCPUs (AMD EPYC).", "r²SCAN single point, 13 runs: from 10 s (8 atoms, 147 k-points, light settings) to 91 s (8 atoms, 392 k-points, spin-polarised) on 4 vCPUs (AMD EPYC), summing to 8.7 min.", "r²SCAN single point, 4 runs (16 atoms, spin-polarised, light settings): from 23 s (64 k-points) to 71 s (100 k-points) on 16 vCPUs (AMD EPYC), summing to 3.1 min.", "r²SCAN relaxation, unconverged (8 atoms, 147 k-points, spin-polarised, 40 steps): 1.8 min on 16 vCPUs (AMD EPYC).", "r²SCAN relaxation, 2 runs (8 atoms, 147 k-points, spin-polarised): 15 s (2 steps) and 25 s (5 steps) on 16 vCPUs (AMD EPYC).", "r²SCAN relaxation (8 atoms, 75 k-points, spin-polarised, 2 steps): 27 s on 4 vCPUs (AMD EPYC).", "r²SCAN single point with band energies (8 atoms, 392 k-points, bands at 87 k-points, spin-polarised): 46 s on 16 vCPUs (AMD EPYC).", "Together these used 2.3 vCPU-hours."]}}